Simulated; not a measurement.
{"formula": "BiInSeS2", "space_group": "P2_1/m", "property": "relaxed structure and formation energy", "method": {"name": "r²SCAN+rVV10", "program": "dft", "known_error": "On compounds with a large volume per atom in our tests, it missed measured formation enthalpies by 0.06 eV per atom and volumes by 1.7% on average. Its competing phases and elements may have used any of our builds. Put on one zero, their energies agreed within 0.13 meV per atom in nine of ten, but about one magnetic run in fifty ended in another state."}, "notes": ["A learned potential took the relaxation's first steps, and DFT finished it. No distortion of lower symmetry was looked for, except any that an order of spins or orbitals brings, so the crystal may be unstable against one.", "The values with spin–orbit coupling rest on a further run, with no atom moved. All the others leave it out. In our tests on four compounds of Pb, formation energies lay 0.12 eV per atom below measured enthalpies on average without the coupling, and 0.03 below with it.", "The hull is built from a list of measured and predicted phases of these elements, in the same method. Most of those were relaxed by a learned potential and then loosely by DFT, which in a few left the potential's cell as it was.", "Without spin–orbit coupling, which lowers free atoms of Tl, Pb, Bi and Po, the cohesive energy is too high.", "A label such as S1 counts that element's sites, in the structure's order.", "Our list of phases has no other structure of this formula, so none was compared.", "Without spin–orbit coupling, the gap in r²SCAN+rVV10 of a compound of Pb, Bi or Po can be far wider than the real one, as it is in PbTe and Bi₂Te₃.", "With spin–orbit coupling a gap in r²SCAN+rVV10 is usually too narrow, so it needn't be nearer the real one than the gap without."], "values": {"formation_energy_eV_per_atom": -0.566, "energy_above_hull_meV_per_atom": 46, "cohesive_energy_eV_per_atom": 3.38, "band_gap_eV": 1.43, "gap_is_direct": false, "least_direct_gap_eV": 1.57, "density_g_per_cm3": 5.93, "volume_Å3_per_atom": 26.15, "magnetic_order": "none", "formation_energy_with_spin_orbit_eV_per_atom": -0.504, "band_gap_with_spin_orbit_eV": 1.06, "least_direct_gap_with_spin_orbit_eV": 1.14, "dimensions_of_bonding": 3, "is_polar": false, "nearest_neighbours_Å": {"In–S": 2.59, "Bi–S": 2.68, "In–Se": 2.7}, "neighbours": {"Bi": "4 S (1 at 2.68, 2 at 2.72 and 1 at 3.03 Å) and 2 Se at 3.04 Å [BiS₄Se₂ octahedron, uneven bonds, angles 80 to 103°]", "In": "3 S (1 at 2.59 and 2 at 2.61 Å) and 3 Se (1 at 2.70 and 2 at 2.87 Å) [InS₃Se₃ octahedron, angles 86 to 99°]", "Se": "3 In (1 at 2.70 and 2 at 2.87 Å) and 2 Bi at 3.04 Å", "S1": "3 In (1 at 2.59 and 2 at 2.61 Å) and 1 Bi at 3.03 Å", "S2": "3 Bi (1 at 2.68 and 2 at 2.72 Å)"}, "shortest_distances_of_other_pairs_Å": {"In–In": 3.71, "Bi–Bi": 3.83}, "lowest_mixture_of_other_formulas": [{"formula": "Bi2Se3", "space_group": "R-3m", "share_of_atoms": 0.333, "formation_energy_eV_per_atom": -0.439, "structure_is_from": "the Materials Project"}, {"formula": "In2S3", "space_group": "I4_1/amd", "share_of_atoms": 0.333, "formation_energy_eV_per_atom": -0.772, "structure_is_from": "the Materials Project"}, {"formula": "BiInS3", "space_group": "Pnma", "share_of_atoms": 0.333, "formation_energy_eV_per_atom": -0.623, "structure_is_by_analogy": true}], "energy_above_that_mixture_meV_per_atom": 46}, "structure": {"cell": {"a": 6.609, "b": 3.978, "c": 9.954, "beta": 92.11}, "sites": [["Bi", "2e", 0.1137, 0.25, 0.3564], ["In", "2e", 0.7354, 0.25, 0.9876], ["Se", "2e", 0.0738, 0.25, 0.8434], ["S", "2e", 0.4312, 0.25, 0.145], ["S", "2e", 0.7561, 0.25, 0.4747]], "relaxed_in": "r²SCAN+rVV10", "before_relaxation": {"source": "a calculated one, made by putting other elements into a structure from the Materials Project or the Crystallography Open Database and relaxing it with the learned potential PET-OMat", "space_group": "P2_1/m", "cell": {"a": 6.769, "b": 4.033, "c": 10.146, "beta": 91.1}, "sites": [["Bi", "2e", 0.1061, 0.25, 0.3543], ["In", "2e", 0.7341, 0.25, 0.9886], ["Se", "2e", 0.071, 0.25, 0.8441], ["S", "2e", 0.4249, 0.25, 0.1412], ["S", "2e", 0.7615, 0.25, 0.4816]]}}, "notes_on_the_results": {"notes": ["Through its 2 Se and 4 S, Bi shares edges with 4 Bi and 3 In, and corners with 3 In. Through its 3 Se and 3 S, In shares edges with 3 Bi and 6 In, and corners with 3 Bi.", "The formation energy is relative to rhombohedral Bi, fcc In, trigonal Se and orthorhombic S₈.", "No moments survive from a start with parallel spins.", "The band gap is indirect, from a point near k = (0.16, 0.24, 0.46) to a point near k = (0, 0, 0.33). The least direct gap lies at a point near k = (0.03, 0, 0.44). Here k is in the reciprocal axes of the conventional cell."]}, "run_times": {"relaxation_and_ground_state": ["The learned potential PET-MAD, first guess at the structure, which DFT may not use (10 atoms): 9 s on 4 vCPUs (AMD EPYC).", "r²SCAN+rVV10 single point, 2 runs (10 atoms): 7 s (24 k-points) and 16 s (36 k-points, spin-polarised) on 4 vCPUs (AMD EPYC).", "r²SCAN+rVV10 single point (10 atoms, 150 k-points): 6 s on 16 vCPUs (AMD EPYC).", "r²SCAN+rVV10 relaxation (10 atoms, 36 k-points, 7 steps): 9 s on 16 vCPUs (AMD EPYC).", "r²SCAN+rVV10 single point with band energies (10 atoms, 36 k-points, bands at 102 k-points): 7 s on 16 vCPUs (AMD EPYC).", "r²SCAN+rVV10 single point with band energies, 3 runs (10 atoms, 36 k-points): from 13 s (bands at 20 k-points) to 15 s (bands at 35 k-points) on 4 vCPUs (AMD EPYC), summing to 42 s.", "r²SCAN+rVV10+SOC single point with band energies, 2 runs (10 atoms, 24 k-points): 9 s (bands at 15 k-points) and 11 s (with a search for the band edges over many further k-points) on 16 vCPUs (AMD EPYC).", "Together these used 16 vCPU-minutes."]}}